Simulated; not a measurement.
{"formula": "FeNb3(PO4)6", "space_group": "R3", "property": "magnetic ground state among collinear orders", "method": {"name": "r²SCAN+U (U = 2.5 eV on Fe)", "program": "dft", "known_error": "On oxides and halides with a U in our tests, it told rightly whether a magnet has a net moment or is an antiferromagnet in 158 of 184, missed measured ordered moments by 0.3 μB on average, and gave an order to 10 of 11 that really have none. Its competing phases and elements may have used one too. Put on one zero, their energies agreed within 0.13 meV per atom in nine of ten, but about one magnetic run in fifty ended in another state."}, "notes": ["The moments are spins alone, and a site's is that within a sphere whose radius is about 0.4 of its atom's shortest bond.", "A label such as O3 counts that element's sites, in the structure's order.", "In our tests on oxides, the gap in r²SCAN with a U missed measured ones by 0.5 eV on average, and was about as often too wide as too narrow."], "caution": "Some of these results are doubtful; see the notes after them.", "structure": {"cell": {"a": 8.647, "c": 22.244}, "sites": [["Fe", "3a", 0, 0, 0.0007], ["Nb", "3a", 0, 0, 0.2182], ["Nb", "3a", 0, 0, 0.5], ["Nb", "3a", 0, 0, 0.7164], ["P", "9b", 0.003, 0.2796, 0.1066], ["P", "9b", 0.0045, 0.7178, 0.6092], ["O", "9b", 0.0122, 0.8233, 0.5524], ["O", "9b", 0.0465, 0.2087, 0.7639], ["O", "9b", 0.0523, 0.2092, 0.0532], ["O", "9b", 0.0179, 0.824, 0.2671], ["O", "9b", 0.1519, 0.474, 0.1183], ["O", "9b", 0.1615, 0.4722, 0.8311], ["O", "9b", 0.1743, 0.7093, 0.3298], ["O", "9b", 0.1753, 0.7171, 0.6167]], "relaxed_in": "r²SCAN+U (U = 2.5 eV on Fe)", "starting_structure": "a calculated one from the Materials Project"}, "values": {"magnetic_order": "ferromagnetic", "kind_of_order_is_decided_in_this_method": false, "net_moment_μB_per_formula_unit": 5.0, "magnetisation_T": 0.12, "site_moments_μB": {"Fe": 4.11, "O3": 0.06, "O8": 0.06}, "list_of_orders": [{"order": "spins opposed in none of the Fe–Fe pairs at 8.65 Å and all at 8.94 Å", "energy_meV_per_magnetic_atom": -0.2}, {"order": "spins opposed in 2/3 of the Fe–Fe pairs at 8.65 Å and 1/3 at 8.94 Å", "energy_meV_per_magnetic_atom": -0.2}, {"order": "spins opposed in 2/3 of the Fe–Fe pairs at 8.65 Å and 2/3 at 8.94 Å", "energy_meV_per_magnetic_atom": 0.0}, {"order": "parallel spins", "energy_meV_per_magnetic_atom": 0}]}, "ground_state": {"method": "r²SCAN+U", "program": "dft", "energy_above_hull_meV_per_atom": 0}, "notes_on_the_results": {"notes": ["By their coarse meshes of k-points, the list's energies can be several meV off.", "The magnetic order is undecided, since the lowest states are too close to rank with confidence. One of them has opposed spins and no net moment, and the values are for another. The spins lie 8.6 Å or more apart and hardly couple, so they would be paramagnetic at all but the lowest temperatures.", "No state is clearly lower than this one, of those found from five collinear starts. The list's distances and energies, per Fe, are from rougher runs with fewer k-points, on the structure relaxed from parallel spins. With the full k-points, and relaxed only where that promised a gain, the best other state lies 0.1 meV per Fe lower. That is so slight that parallel spins are shown by convention. The list leaves out the state without moments, which lies at +3415."]}}